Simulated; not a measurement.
{"material": "amorphous Hf₄₆Ti₃₇Zr₁₇ oxide", "family": "amorphous high-κ oxides", "design": {"base": "Hf", "second": "Zr", "second_percent": 17, "third": "Ti", "third_percent": 37, "fourth": null, "fourth_percent": 0, "nitrogen": 0}, "nominal_atomic_percent": {"Hf": 15.33, "O": 66.67, "Ti": 12.33, "Zr": 5.67}, "method": "One cell of this glass, which learned potentials quenched from the melt and DFT then relaxed. One cell's values scatter about the glass's. Springs kept the hot anions from pairing. So fast a quench leaves more disorder than a real glass has, and the composition may really crystallise or unmix. VASP then calculated the cells in r²SCAN+rVV10 at one k-point, without spin. A cell counts as relaxed if no force is over 0.15 eV/Å. A learned potential proposes how the ions follow a strain or a field, and directions in which it slides are pinned. That can leave one cell's modulus a fifth too high. The moduli are Voigt's averages, an upper bound. Neighbours are counted within 1.32 times the cation's usual distance to its three nearest anions, and their means are over the cations. The mean bond length averages each kind of bond's median. The formation energy is from the elements' crystals and molecules, whose runs had their own cutoff and k-meshes, with no correction. The electrons' responses are plain r²SCAN's. The spectrum is of independent electrons on a finer mesh, with the empty bands raised by HSE06's shift. Tauc's line is fitted where α is 30,000 to 200,000 per cm, and no gap is given where it ends well below the cells' lowest transitions. The index is at 633 nm, from ε∞ in a finite field, with that spectrum's dispersion.", "check_against_measurements": {"summary": "Against measurements on dense films and bulk glasses of oxides and oxynitrides, this method's mean error, and its root-mean-square error in a change, were: density 1% low and 5% (45 cases); Young's modulus 18% low and 21% (29 cases); index 1% high and 3% (34 cases); dielectric constant κ 3% low and 37% (76 cases); Tauc gap 13% low and 23% (31 cases, and 1 with no value). Over amorphous materials of all sorts, they were 1% high and 2% for 50 bond lengths, and 1% high and 13% for 53 coordination numbers. No formation energy or thermal conductivity was compared.", "properties": {"density": {"bar": "met", "least_change_taken_as_resolved": "12%"}, "Young's modulus": {"bar": "missed, with an error in a change of 21% (23% among films), against a bar of 11% and 64% for predicting no change", "least_change_taken_as_resolved": "26%"}, "refractive index": {"bar": "missed, with an error in a change of 4.1% among films, against a bar of 3.5% and 19% for predicting no change", "least_change_taken_as_resolved": "7%"}, "dielectric constant κ": {"bar": "missed, with an error in a change of 37% (45% among films), against a bar of 15% and 90% for predicting no change", "least_change_taken_as_resolved": "57%"}, "Tauc gap": {"bar": "missed, with an error in a change of 23%, against a bar of 9% and 39% for predicting no change", "least_change_taken_as_resolved": "26%"}, "mean bond length": {"bar": "missed, with an error in a change of 2.7% among films, against a bar of 2% and 22% for predicting no change", "least_change_taken_as_resolved": "4%"}, "mean coordination number": {"bar": "missed, with an error in a change of 13% (15% among films), against a bar of 10% and 69% for predicting no change", "least_change_taken_as_resolved": "17%"}}}, "atoms_in_the_cell": {"Hf": 15, "O": 66, "Ti": 12, "Zr": 6}, "density_g_per_cm3": 6.87, "youngs_modulus_gpa": 136.922, "mean_coordination": 6.212, "mean_bond_length_angstrom": 2.054, "formation_energy_ev_per_atom": -3.554, "static_dielectric_constant": 25.472, "refractive_index": 2.234, "tauc_gap_ev": 4.286, "bulk_modulus_gpa": 118.616, "shear_modulus_gpa": 52.356, "electronic_dielectric_constant": 4.781, "hse06_gap_between_levels_at_gamma_ev": 4.322, "failures": [], "structure_from_the_learned_potential": {"cubic_cell_side_angstrom": 10.554, "positions_angstrom": {"Hf": [[7.008, 4.984, 4.864], [1.988, 5.624, 6.795], [6.504, 1.34, 5.052], [5.517, 9.314, 9.825], [2.455, 8.41, 8.231], [9.89, 5.84, 3.545], [0.986, 8.473, 4.952], [4.828, 6.912, 1.635], [2.391, 2.744, 8.653], [10.189, 1.145, 4.702], [5.647, 6.509, 7.382], [4.082, 8.498, 4.691], [7.25, 8.454, 4.577], [4.866, 3.054, 2.853], [8.487, 2.883, 2.358]], "O": [[4.383, 2.761, 8.96], [5.39, 8.099, 3.225], [0.96, 4.855, 2.754], [7.858, 6.627, 3.939], [0.902, 1.018, 1.271], [5.934, 4.664, 8.34], [8.407, 1.171, 1.187], [10.406, 6.808, 5.225], [1.747, 1.276, 3.863], [1.882, 4.666, 5.082], [7.829, 3.457, 0.291], [4.368, 5.622, 10.496], [8.291, 1.608, 4.051], [8.934, 3.307, 8.62], [5.663, 0.601, 0.189], [2.698, 6.922, 4.807], [9.037, 1.413, 6.476], [2.126, 7.277, 9.864], [0.518, 1.748, 9.224], [7.687, 9.618, 3.046], [5.275, 5.022, 5.939], [0.521, 2.604, 5.876], [10.523, 5.019, 7.175], [6.049, 1.25, 2.888], [9.017, 8.283, 8.593], [5.701, 7.778, 5.801], [3.636, 6.734, 7.554], [0.489, 7.464, 2.904], [3.547, 1.69, 1.786], [0.586, 5.666, 0.309], [4.364, 8.51, 0.511], [2.757, 9.199, 6.207], [2.915, 0.914, 9.796], [2.675, 6.526, 1.746], [8.583, 0.518, 9.004], [10.3, 2.564, 3.13], [4.797, 10.389, 5.09], [8.627, 8.268, 6.07], [10.207, 3.152, 0.64], [6.638, 6.484, 0.847], [1.459, 9.277, 0.949], [8.912, 5.002, 1.951], [2.684, 1.352, 6.931], [4.243, 9.599, 8.245], [0.042, 9.924, 3.544], [9.016, 4.399, 4.764], [1.055, 7.451, 7.145], [5.334, 3.354, 0.878], [1.005, 9.631, 8.788], [6.786, 3.769, 3.26], [4.663, 2.545, 4.877], [2.913, 3.549, 3.258], [7.282, 10.207, 5.853], [7.246, 9.18, 0.372], [2.437, 3.515, 0.198], [8.377, 5.823, 9.603], [6.359, 7.704, 8.862], [3.282, 3.743, 6.929], [7.033, 3.184, 6.082], [2.017, 4.786, 8.689], [9.626, 7.711, 0.658], [5.468, 1.435, 7.039], [0.046, 9.995, 6.006], [2.546, 9.157, 3.531], [4.542, 5.325, 3.033], [7.706, 5.827, 6.716]], "Ti": [[4.369, 1.901, 0.171], [9.128, 2.011, 9.83], [0.902, 7.528, 1.085], [1.505, 10.357, 2.614], [7.071, 0.085, 1.719], [2.537, 5.481, 10.338], [9.521, 4.834, 0.234], [8.181, 7.682, 10.176], [1.275, 0.258, 10.104], [2.635, 5.497, 3.426], [4.062, 0.21, 6.772], [5.216, 3.385, 7.109]], "Zr": [[2.495, 2.725, 5.203], [8.909, 10.057, 7.196], [6.391, 4.793, 10.317], [1.423, 2.868, 1.933], [9.263, 3.434, 6.639], [9.418, 6.776, 7.198]]}}, "structure_relaxed_by_dft": {"cubic_cell_side_angstrom": 10.548, "positions_angstrom": {"Hf": [[6.962, 4.978, 4.854], [1.882, 5.704, 6.711], [6.538, 1.266, 5.118], [5.522, 9.282, 9.833], [2.421, 8.45, 8.256], [9.877, 5.82, 3.597], [0.858, 8.448, 4.988], [4.824, 6.9, 1.642], [2.405, 2.762, 8.622], [10.206, 1.196, 4.669], [5.558, 6.521, 7.346], [4.057, 8.524, 4.653], [7.342, 8.442, 4.66], [4.872, 3.017, 2.838], [8.431, 2.875, 2.37]], "O": [[4.411, 2.721, 8.949], [5.359, 8.092, 3.204], [0.978, 4.875, 2.8], [7.896, 6.614, 3.959], [0.875, 1.049, 1.237], [5.901, 4.683, 8.303], [8.39, 1.164, 1.197], [0.164, 6.45, 5.315], [1.713, 1.302, 3.804], [2.07, 4.633, 5.084], [7.82, 3.48, 0.34], [4.349, 5.615, 10.512], [8.282, 1.601, 4.067], [8.659, 3.192, 8.552], [5.673, 0.577, 0.197], [2.685, 6.955, 4.809], [9.04, 1.407, 6.463], [2.084, 7.305, 9.883], [0.529, 1.868, 9.136], [7.62, 9.597, 3.102], [5.24, 5.023, 5.92], [0.549, 2.661, 5.862], [10.451, 4.998, 7.33], [6.064, 1.243, 2.891], [8.902, 8.236, 8.487], [5.701, 7.8, 5.776], [3.547, 6.766, 7.528], [0.352, 7.504, 2.974], [3.538, 1.671, 1.763], [0.653, 5.624, 0.354], [4.357, 8.505, 0.528], [2.816, 9.197, 6.24], [2.839, 0.925, 9.792], [2.662, 6.606, 1.82], [8.816, 0.469, 9.062], [10.267, 2.613, 3.087], [4.868, 10.366, 5.099], [9.149, 8.31, 5.752], [10.202, 3.215, 0.558], [6.643, 6.456, 0.836], [1.314, 9.261, 0.935], [8.919, 4.96, 2.016], [2.714, 1.331, 6.927], [4.21, 9.616, 8.309], [10.484, 9.974, 3.526], [8.97, 4.386, 4.822], [0.992, 7.56, 7.142], [5.323, 3.319, 0.859], [0.92, 9.678, 8.726], [6.766, 3.783, 3.241], [4.691, 2.503, 4.866], [2.929, 3.529, 3.216], [7.393, 10.095, 5.975], [7.267, 9.144, 0.375], [2.442, 3.529, 0.16], [8.342, 5.763, 9.57], [6.289, 7.632, 8.888], [3.31, 3.694, 6.932], [7.012, 3.192, 6.066], [2.05, 4.818, 8.62], [9.595, 7.516, 0.601], [5.5, 1.406, 7.038], [0.249, 10.172, 6.003], [2.441, 9.2, 3.592], [4.559, 5.31, 3.029], [7.617, 6.02, 6.649]], "Ti": [[4.358, 1.863, 0.155], [9.082, 2.079, 9.848], [0.913, 7.49, 1.129], [1.407, 10.33, 2.594], [7.059, 0.066, 1.733], [2.514, 5.466, 10.266], [9.499, 4.919, 0.298], [8.123, 7.618, 10.148], [1.155, 0.347, 10.036], [2.67, 5.489, 3.451], [4.067, 0.168, 6.784], [5.204, 3.358, 7.098]], "Zr": [[2.54, 2.678, 5.184], [9.153, 10.076, 7.241], [6.346, 4.77, 10.276], [1.42, 2.894, 1.913], [9.262, 3.407, 6.65], [9.404, 6.751, 7.145]]}}, "run_times": ["melt and quench on the learned potential PET-MAD-S 1.6 (with VASP's single points, to correct its pressure), 6 runs (99 to 102 atoms): 8,300 to 8,974 s each on 4 vCPUs (AMD EPYC).", "r²SCAN+rVV10 relaxation in VASP, 6 runs (99 to 102 atoms): 326 to 1,953 s each on 16 vCPUs (AMD EPYC, Intel Xeon).", "r²SCAN response to a field in VASP, 4 runs (99 to 102 atoms): 824 to 1,696 s each on 16 vCPUs (AMD EPYC, Intel Xeon).", "r²SCAN+rVV10 force constants in VASP, 4 runs (99 to 102 atoms): 749 to 1,368 s each on 16 vCPUs (AMD EPYC).", "r²SCAN+rVV10 elastic constants in VASP, 6 runs (99 to 102 atoms): 1,160 to 1,678 s each on 16 vCPUs (AMD EPYC, Intel Xeon).", "HSE06 levels in VASP, 4 runs (99 to 102 atoms): 119 to 344 s each on 16 vCPUs (AMD EPYC, Intel Xeon).", "r²SCAN optical spectrum in VASP, 4 runs (99 to 102 atoms): 683 to 1,109 s each on 16 vCPUs (AMD EPYC, Intel Xeon)."]}